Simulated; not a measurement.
{"formula": "Ti6In2O", "space_group": "Fm-3m", "property": "relaxed structure and formation energy", "method": {"name": "r²SCAN", "program": "dft", "known_error": "On alloys and other crystals with few anions or none in our tests, it missed measured formation enthalpies by 0.05 eV per atom and volumes by 1.5% on average. Its competing phases and elements may have used any of our builds. Put on one zero, their energies agreed within 0.13 meV per atom in nine of ten, but about one magnetic run in fifty ended in another state."}, "notes": ["A learned potential took the relaxation's first steps, and DFT finished it. No distortion of lower symmetry was looked for, except any that an order of spins or orbitals brings, so the crystal may be unstable against one.", "The hull is built from a list of measured and predicted phases of these elements, in the same method. Most of those were relaxed by a learned potential and then loosely by DFT, which in a few left the potential's cell as it was.", "In our tests the cohesive energies of 22 transition metals missed by 0.4 eV per atom on average, and a compound carries its elements' errors in proportion.", "The formation energy is relative to ω-Ti (lower in r²SCAN than its usual form), tetragonal In and O₂ molecules.", "In an intermetallic compound, boride, carbide or silicide of a transition metal, the gap in r²SCAN can be too wide as well as too narrow."], "caution": "Some of these results are doubtful; see the notes after them.", "values": {"formation_energy_eV_per_atom": -0.812, "energy_above_hull_meV_per_atom": 29, "cohesive_energy_eV_per_atom": 4.78, "band_gap_eV": 0.16, "gap_is_direct": false, "least_direct_gap_eV": 0.19, "density_g_per_cm3": 6.13, "volume_Å3_per_atom": 16.05, "magnetic_order": "none", "dimensions_of_bonding": 3, "is_polar": false, "nearest_neighbours_Å": {"Ti–O": 2.16, "Ti–In": 2.95}, "neighbours": {"Ti": "1 O at 2.16 Å, 8 Ti (4 at 2.83 and 4 at 3.06 Å) and 4 In at 2.95 Å", "In": "12 Ti at 2.95 Å [cuboctahedron]", "O": "6 Ti at 2.16 Å [OTi₆ octahedron]"}, "lowest_mixture_of_other_formulas": [{"formula": "Ti3O", "space_group": "Cmmm", "share_of_atoms": 0.444, "formation_energy_eV_per_atom": -1.531, "structure_is_from": "our own calculations"}, {"formula": "Ti2In", "space_group": "I4/mmm", "share_of_atoms": 0.333, "formation_energy_eV_per_atom": -0.227, "structure_is_from": "OQMD"}, {"formula": "TiIn", "space_group": "P4/mmm", "share_of_atoms": 0.222, "formation_energy_eV_per_atom": -0.263, "structure_is_from": "the Materials Project"}], "energy_above_that_mixture_meV_per_atom": 2}, "structure": {"cell": {"a": 8.329}, "sites": [["Ti", "24e", 0.2599, 0, 0], ["In", "8c", 0.25, 0.25, 0.25], ["O", "4a", 0, 0, 0]], "relaxed_in": "r²SCAN", "before_relaxation": {"source": "a calculated one from the Alexandria database", "space_group": "Fm-3m", "cell": {"a": 8.371}, "sites": [["Ti", "24e", 0.2599, 0, 0], ["In", "8c", 0.25, 0.25, 0.25], ["O", "4a", 0, 0, 0]]}}, "notes_on_the_results": {"notes": ["With a gap as narrow as this crystal's, r²SCAN can put the wrong valley lowest, as it does in Ge.", "The crystal lies 29 meV per atom above another structure of this formula, one from OQMD in space group C2/m. That structure has a formation energy of −0.842 eV per atom and 16.3 Å³ per atom, and is listed with 9 atoms in its primitive cell. On its own mesh of k-points, that structure's gap is zero in r²SCAN (a full calculation may find another magnetic order).", "The Ti₃O in the mixture lies 6 meV per atom below a measured form, which is in space group P-31c (COD 1529954).", "No moments survive from a start with parallel spins.", "The band gap is indirect, from a point near k = (0.88, 0.5, 0.11) to a point near k = (0.67, 0.67, 0). At their nearest, the two edges' k-points lie 0.22 Å⁻¹ apart. The least direct gap lies at a point near k = (0.7, 0.7, 0). Here k is in the reciprocal axes of the conventional cell."]}, "run_times": {"relaxation_and_ground_state": ["The learned potential PET-MAD, first guess at the structure, which DFT may not use (9 atoms): 14 s on 4 vCPUs (Intel Xeon).", "r²SCAN single point, 5 runs (9 atoms): from 5 s (5×5×5 k-mesh, light settings) to 11 s (8×8×8 k-mesh) on 4 vCPUs (AMD EPYC), summing to 40 s.", "r²SCAN relaxation (9 atoms, 5×5×5 k-mesh, 6 steps): 11 s on 4 vCPUs (AMD EPYC).", "r²SCAN single point with band energies, 4 runs (9 atoms, 6×6×6 k-mesh): from 8 s (bands at 26 k-points) to 12 s (bands at 33 k-points) on 4 vCPUs (AMD EPYC), summing to 42 s.", "Together these used 7.1 vCPU-minutes."]}}